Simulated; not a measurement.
{"formula": "HgIn2Se3", "space_group": "C2/m", "property": "orbital make-up of the electronic states", "method": {"name": "r²SCAN+rVV10, with Löwdin's projections of the states", "program": "our DFT code", "known_error": "In our tests on 61 crystals, our DFT code and VASP agreed within 0.05 eV on a centre and 1 point on a share nine times in ten, but another choice of orbitals often changes a share by 10 to 60% of itself, and typically moves a centre by 0.1 eV, or by 0.3 for an early metal's d and 0.7 for a metal's p."}, "notes": ["Our DFT code projects the states on free atoms' orbitals, made orthogonal by Löwdin's method, and our own script averages over energy, so counts and shares are approximate.", "A shell's centre is the mean energy of the middle 80% of its filled states, over all its element's atoms, and its marks are the means around their 10% and 90% points. Its count includes its share of the bonds, so a formally empty shell has one too.", "Energies are from the valence-band top, and states are counted down to −17 eV. A shell may have gaps between its marks, so its centre is a mean and needn't be a level. Weight in a distant band can pull a mark far out, and the centre too.", "The shares of the highest filled and the lowest empty state are means over any states that are degenerate with them. Those within 0.3 eV can differ, since a flatter band nearby can outweigh that state.", "The rest of the states lies in shells that aren't named, such as most elements' outer s, or in no orbital, as between the atoms. Most metals' empty p shells aren't projected on, so their neighbours' counts and shares take in part of that weight.", "These states are calculated without spin–orbit coupling, which would split Hg 5d, In 5p and Se 4p.", "The remaining notes are on the crystal's structure and ground state.", "The gap in r²SCAN+rVV10 is typically 20 to 30% too narrow, by our tests."], "values": {"filled_shells": {"Hg 5d": {"electrons_per_atom": 9.9, "centre_eV": -6.33, "lower_mark_eV": -6.8, "upper_mark_eV": -5.6}, "In 5s": {"electrons_per_atom": 1.1, "centre_eV": -5.6, "lower_mark_eV": -11.1, "upper_mark_eV": -2.5}, "In 5p": {"electrons_per_atom": 1.7, "centre_eV": null, "lower_mark_eV": null, "upper_mark_eV": -1.0}, "Se 4p": {"electrons_per_atom": 4.6, "centre_eV": -2.37, "lower_mark_eV": -5.2, "upper_mark_eV": -0.7}}, "shares_within_0.3_eV_of_the_valence_band_top_percent": {"Se 4p": 66, "In 5p": 12, "In 5s": 6, "Hg 5d": 2, "the rest": 13}, "shares_within_0.3_eV_of_the_conduction_band_bottom_percent": {"In 5s": 35, "Se 4p": 31, "In 5p": 13, "Hg 5d": 1, "the rest": 19}, "shares_of_the_highest_filled_state_percent": {"Se 4p": 64, "In 5p": 10, "In 5s": 7, "Hg 5d": 3, "the rest": 16}, "shares_of_the_lowest_empty_state_percent": {"In 5s": 37, "Se 4p": 32, "In 5p": 11, "Hg 5d": 1, "the rest": 20}}, "structure": {"cell": {"a": 20.831, "b": 4.061, "c": 8.884, "beta": 94.36}, "sites": [["Hg", "4i", 0.1821, 0, 0.4397], ["In", "4i", 0.2033, 0, 0.7406], ["In", "4i", 0.4552, 0, 0.3291], ["Se", "4i", 0.0855, 0, 0.8438], ["Se", "4i", 0.2255, 0, 0.1617], ["Se", "4i", 0.4213, 0, 0.6054]], "relaxed_in": "r²SCAN+rVV10", "starting_structure": "a calculated one from the Alexandria database"}, "ground_state": {"method": "r²SCAN+rVV10", "program": "our DFT code", "energy_above_hull_meV_per_atom": 56, "magnetic_order": "none"}, "notes_on_the_results": {"notes": ["Part of In 5p lies far down, among the s bands, which pull its lower mark down to −12.7 eV, and can pull its centre too, which comes out at −4.67 eV, so neither is given as a value."]}, "run_times": {"this_property": ["Our DFT code, r²SCAN+rVV10 single point with density of states (12 atoms, 147 k-points, 1,372-point k-mesh for the density of states): 84 s on 16 vCPUs (Intel Xeon)."]}}